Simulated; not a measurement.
{"formula": "AgAlTe2", "space_group": "I-42d", "property": "point defect", "of": {"defect": "interstitial Ag"}, "method": {"name": "HSE06 supercell at one k-point, with the atoms held where r²SCAN+rVV10 left them after a search in PBEsol, and corrected for its size", "program": "VASP 6.6.1, with our DFT code for the band gap and the permittivities, and pydefect 0.10.1 for the correction", "known_error": "This sort of defect wasn't checked systematically, but donors' levels deeper than 0.1 eV were 0.3 eV from measured ones on average, and anion vacancies' 0.5 eV."}, "notes": ["Charges from +3 to −3 were calculated, in a supercell of 48 atoms whose images lie 11.7 Å apart. There, at one mean-value k-point, away from Γ, VASP relaxed 13 defect structures with PBEsol, and then, with r²SCAN+rVV10, the best at each charge that the defect held. A relaxation stops, often at its first step in the second functional, once it is predicted to gain under 4 meV more in the first or 8 meV in the second, and that gain is counted. One that runs out of steps may have up to 50 meV left. The size correction (after Kumagai and Oba) uses a static permittivity of 9.3 to 9.4 by axis.", "Only its likeliest places were calculated, so a lower one may have been missed. Only the nearest neighbours are listed, so longer bonds may be left out.", "The remaining notes are on the crystal's structure and ground state.", "r²SCAN+rVV10 puts Cu's and Ag's filled d levels too high, so such a compound's gap is typically 0.6 to 1.1 eV too narrow, and can close.", "With spin–orbit coupling a gap in r²SCAN+rVV10 is usually too narrow, so it needn't be nearer the real one than the gap without."], "caution": "Some of these results are doubtful; see the notes after them.", "values": {"host_band_gap_eV": 2.12, "stable_charges": null, "transition_levels": [{"charges": "+1/0", "above_valence_band_eV": null, "below_conduction_band_eV": null}, {"charges": "0/-1", "above_valence_band_eV": null, "below_conduction_band_eV": null}]}, "structure": {"cell": {"a": 6.344, "c": 12.019}, "sites": [["Ag", "4a", 0, 0, 0], ["Al", "4b", 0, 0, 0.5], ["Te", "8d", 0.2706, 0.25, 0.125]], "relaxed_in": "r²SCAN+rVV10", "starting_structure": "a measured one from the Crystallography Open Database"}, "ground_state": {"method": "r²SCAN+rVV10", "program": "our DFT code", "energy_above_hull_meV_per_atom": 0, "magnetic_order": "none"}, "notes_on_the_results": {"notes": ["VASP then ran HSE06 on four of the defect's structures and on the perfect cell, with the atoms held. Those are the states that were stable in r²SCAN or might become so, and the hybrid hasn't tested any other charge. The valence-band top is the perfect cell's highest level, moved by r²SCAN's step from its k-point to the true top, and the gap of 2.1 eV is HSE06's by our DFT code. These values leave out spin–orbit coupling, which narrows the ground state's gap by 0.16 eV.", "As the Fermi level rises through the gap, the defect's charge seems to go from +1 to 0, then −1. (+1/0) isn't settled: at a charge of 0, the study in r²SCAN, with self-interaction taken out, traps its electron, and the hybrid binds it less than that study does, and by under 0.6 eV if at all, on a structure from that study. Whatever that state's energy, the charges +1 and −1 cross 1.91 eV above the valence-band top and 0.20 eV below the conduction-band bottom, so the donor level is at least that deep. (0/−1) isn't settled: at a charge of 0, the study in r²SCAN, with self-interaction taken out, traps its electron, and the hybrid binds it less than that study does, and by under 0.6 eV if at all, on a structure from that study. The charge of −1 may not be stable at all, since the state at a charge of 0 may lie lower.", "Counting from the valence-band top, the study from r²SCAN+rVV10's energies, in the same gap, has (+1/0) at 1.64 eV; (0/−1) unsettled at 1.95 eV. That study's energy at a charge of 0 isn't plain r²SCAN's, whose self-interaction tends to spread a carrier. The trapped electron's energy is taken from its orbital, as calculated in the same structure without that carrier. Not all of that study's levels are settled.", "At a charge of +1, it has 2 Ag at 2.77 Å, 2 Al at 2.79 to 2.81 Å and 6 Te at 3.02 to 3.33 Å. At a charge of −1, it has 2 Al at 2.54 Å, 2 Ag at 2.75 Å and 1 Te at 2.92 Å.", "With self-interaction taken out, the study in r²SCAN traps an electron 0.48 eV from the conduction-band bottom, at a charge of 0. Methods can differ by half an eV or more on such a carrier, even on one structure.", "At a charge of −3 at least one starting structure didn't settle, or rearranged the whole cell, and is left out. Where Ag has a partly filled d or f shell, its levels are less sure, since its structures and spins are r²SCAN's, and a hybrid too can misplace such a shell.", "These further numbers aren't settled. A state at a charge of 0 isn't counted, since a carrier is bound less than in r²SCAN with its self-interaction taken out. If it is counted, then by HSE06's own states, at +1, 0 and −1, (+1/0) lies 0.23 eV below the conduction-band bottom, and (0/−1) lies 0.18 eV below the conduction-band bottom."]}, "run_times": {"this_property": ["Our DFT code, r²SCAN single point, 2 runs (8 atoms): 4 s (36 k-points) and 7 s (147 k-points) on 4 vCPUs (AMD EPYC).", "Our DFT code, r²SCAN single point with band energies, 3 runs (8 atoms): from 6 s (36 k-points, bands at 3 k-points) to 15 s (36 k-points, bands at 49 k-points) on 4 vCPUs (AMD EPYC), summing to 27 s.", "Our DFT code, HSE06 single point with band energies (8 atoms, 75 k-points, bands at 4 k-points): 1.8 min on 16 vCPUs (AMD EPYC).", "Our DFT code, r²SCAN DFPT Γ-point phonons, permittivity and Born charges with their ground state (8 atoms, 75 k-points, 6×6×6 k-mesh for the density and further k-points of its own for the field's response): 60 s on 16 vCPUs (AMD EPYC).", "pydefect, finite-size charge corrections, 22 runs: 2 to 3 s each on 4 vCPUs (Intel Xeon), summing to 47 s.", "Its runs, timed or not, include those on the perfect crystal, and the semilocal search for the defect's structures."]}}